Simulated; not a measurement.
{"formula": "C4H12N2O10P2V2", "space_group": "P2_1/c", "property": "band gap and magnetic moments under pressure", "method": {"name": "r²SCAN+U+rVV10 (U = 1 eV on V), from cells of slightly less and more volume with the shape and atoms relaxed, at 0 K", "program": "dft", "known_error": "In our tests of r²SCAN on nine mostly stiff crystals without moments, the gap's dE/d ln V was on average 1.0 eV from the measured one and its dE/dP 7 meV per GPa, though a soft crystal's error per GPa can be many times that, and those tests say nothing of a magnet's slopes."}, "notes": ["Its molecules, chains or layers are only weakly bound to one another, so the modulus, and any slope per GPa, is rough.", "The remaining notes are on the crystal's structure and ground state.", "r²SCAN+U+rVV10 can choose the wrong magnetic order, or give one to a crystal that really has none.", "A U can give moments to a compound with one d electron that really has none, as it does the metal SrVO₃, and VO₂, whose ions really pair."], "caution": "The crystal's structure or ground state is in some doubt; see the notes after the results.", "values": {"gap_slope_with_pressure_meV_per_GPa": 25.7, "gap_slope_with_log_volume_eV": -1.13, "least_direct_gap_slope_with_log_volume_eV": -1.12, "log_moment_slope_with_log_volume": 0.05, "hydrostatic_bulk_modulus_GPa": 43.9}, "structure": {"cell": {"a": 8.813, "b": 8.188, "c": 8.449, "beta": 111.23}, "sites": [["N", "4e", 0.1388, 0.0695, 0.4745], ["H", "4e", 0.0329, 0.6662, 0.2495], ["H", "4e", 0.0517, 0.7342, 0.0576], ["H", "4e", 0.129, 0.1101, 0.7144], ["H", "4e", 0.1738, 0.5196, 0.9079], ["H", "4e", 0.2252, 0.162, 0.4928], ["H", "4e", 0.2724, 0.5389, 0.2091], ["V", "4e", 0.3398, 0.0374, 0.1758], ["C", "4e", 0.0289, 0.6288, 0.1248], ["C", "4e", 0.15, 0.0065, 0.6439], ["P", "4e", 0.4424, 0.7334, 0.9795], ["O", "4e", 0.1617, 0.1093, 0.1419], ["O", "4e", 0.3215, 0.6501, 0.821], ["O", "4e", 0.3556, 0.6138, 0.5095], ["O", "4e", 0.3981, 0.2173, 0.0425], ["O", "4e", 0.4833, 0.6151, 0.1306]], "relaxed_in": "r²SCAN+U+rVV10 (U = 1 eV on V)", "starting_structure": "a measured one from the Crystallography Open Database"}, "ground_state": {"method": "r²SCAN+U+rVV10", "program": "dft", "energy_above_hull_meV_per_atom": 95, "band_gap_eV": 2.25, "magnetic_order": "antiferromagnetic", "kind_of_order_is_decided_in_this_method": false}, "notes_on_the_results": {"notes": ["With 2% less and more volume (steps of 0.02 in ln V), and the shape and atoms relaxed, in the same magnetic order, the pressure changes by +0.95 and −0.81 GPa, which is a bulk modulus of 43.9 GPa. Each 1% of volume changes a by 0.42%, b by 0.06% and c by 0.28%, and the angles too.", "The r²SCAN+U+rVV10 gap changes by +22 meV when squeezed and by −23 meV when stretched, so dE/d ln V is −1.13 eV and dE/dP is 25.7 meV per GPa.", "The gap stays direct, so the least direct gap has nearly the same slope.", "The integral of the spin density's size, which is 0.08 μB per atom, changes by −0.11% when squeezed and by +0.10% when stretched, so d ln m/d ln V is 0.05.", "The remaining notes are on the crystal's structure and ground state.", "The magnetic order is undecided, since the lowest states are too close to rank with confidence.", "The gap depends on the order: in r²SCAN+U+rVV10 and on the same k-points, another state, with a net moment of 0.5 μB per formula unit, has a gap that is 0.09 eV narrower."]}, "run_times": {"this_property": ["r²SCAN+U+rVV10 relaxation in a fixed cell, 7 runs (64 atoms, 72 k-points, spin-polarised): from 2.6 min (4 steps) to 12 min (6 steps) on 16 vCPUs, summing to 37 min.", "r²SCAN+U+rVV10 single point with band energies, 3 runs (64 atoms, 72 k-points, bands at 47 k-points, spin-polarised): 1.9 to 2.1 min each on 16 vCPUs, summing to 5.9 min.", "Together these used 11 vCPU-hours."]}}